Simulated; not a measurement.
{"formula": "GdRh", "space_group": "Pm-3m", "property": "relaxed structure and ground state", "method": {"name": "LAK", "program": "VASP 6.6.1", "in_general": "The crystal is relaxed with density functional theory in VASP, a plane-wave PAW code, using LAK, a meta-GGA functional, with spin. DFT starts from a learned potential's guess (PET-MAD or PET-OMat) where that lies near the starting structure, and from the starting structure too where the guess goes far. A few collinear magnetic orders are tried wherever a moment survives, and the relaxation keeps the starting symmetry unless such an order lowers it. All this is at 0 K, for perfectly ordered crystals, without zero-point energy, spin–orbit coupling, a Hubbard U or long-range dispersion forces. VASP gives the energies, forces and stresses, and our own optimiser moves the atoms and the cell, with the stress corrected for the finite cutoff."}, "structure": {"cell": {"a": 3.535}, "sites": [["Gd", "1a", 0, 0, 0], ["Rh", "1b", 0.5, 0.5, 0.5]], "relaxed_in": "LAK", "starting_structure": "a measured one from the Crystallography Open Database", "before_relaxation": {"space_group": "Pm-3m", "cell": {"a": 3.435}, "sites": [["Gd", "1a", 0, 0, 0], ["Rh", "1b", 0.5, 0.5, 0.5]]}}, "values": {"volume_Å3_per_atom": 22.08, "density_g_per_cm3": 9.78, "formation_energy_eV_per_atom": -0.783, "band_gap_eV": 0.0, "magnetic_order": "ferrimagnetic", "net_spin_moment_μB_per_formula_unit": 6.91, "largest_atomic_spin_moment_μB": 7.2}, "measured": ["Measured at an unlisted temperature: a = 3.435 Å (Zeitschrift für Metallkunde 64, 197, 1973; COD 1523669). The relaxed volume is 9.0% larger."], "notes_on_the_results": {"notes": ["Relaxed GdRh: space group Pm-3m, 2 atoms in the primitive cell, 22.08 Å³ per atom, 9.78 g/cm³", "Neighbours: Gd has 8 Rh at 3.06 Å and 6 Gd at 3.53 Å. Rh has 8 Gd at 3.06 Å and 6 Rh at 3.53 Å.", "Formation energy: −0.783 eV per atom, from ferromagnetic hcp Gd (space group P6_3/mmc) and fcc Rh (space group Fm-3m).", "Magnetism: ferrimagnetic, with a net moment of 6.91 μB per formula unit (μ₀M = 1.823 T). Spins are opposed in all of the Gd–Rh pairs at 3.06 Å and in none of the Gd–Gd pairs at 3.53 Å. The moments within atomic spheres, whose radii are about 0.4 of each atom's shortest bond and so grow with it, are Gd 7.20, Rh −0.73 μB.", "This is the lowest state found from nine collinear starts. On the structure relaxed from parallel spins, rougher runs with fewer k-points give the states these energies in meV per Gd or Rh atom, by the share of pairs that are opposed: this order (none of Rh–Rh at 3.53 Å, none of Gd–Gd at 3.53 Å and all of Gd–Rh at 3.06 Å), 0; 1/3 of Rh–Rh at 3.53 Å, 1/3 of Gd–Gd at 3.53 Å and half of Gd–Rh at 3.06 Å (0.4 μB on Rh), +26; 1/3 of Rh–Rh at 3.53 Å, all of Gd–Gd at 3.53 Å and half of Gd–Rh at 3.06 Å (0.4 μB on Rh), +30. Some spins of a parallel start turned over by themselves, so there is no relaxed parallel state to compare with. The list leaves out further states, from +34 up.", "Band gap (LAK): none, so it is a metal. Its electrons could fill whole bands, but these overlap the next by at least 1.07 eV. The density of states at the Fermi level, averaged over about 0.1 eV, is 0.18 per eV per atom. Its spin polarisation is 15%, in favour of the minority spin."]}, "run_times": {"this_calculation": ["VASP, LAK single point, 11 runs (spin-polarised, light settings): from 51 s (2 atoms, 1,024 k-points) to 15 min (8 atoms, 256 k-points) on 4 vCPUs (Intel Xeon), summing to 70 min.", "The learned potential PET-OMat, finite-difference Hessian to precondition DFT's relaxation, 2 runs (2 atoms): 9 to 10 s each on 4 vCPUs (AMD EPYC).", "VASP, LAK relaxation (2 atoms, 1,024 k-points, spin-polarised, 4 steps): 6.5 min on 4 vCPUs (Intel Xeon).", "VASP, LAK relaxation (2 atoms, 2,916 k-points, spin-polarised, 3 steps): 4.3 min on 16 vCPUs (AMD EPYC).", "VASP, LAK single point with band energies (2 atoms, 2,916 k-points, bands at 118 k-points, spin-polarised): 1.9 min on 16 vCPUs (AMD EPYC).", "Together these used 6.8 vCPU-hours."]}}